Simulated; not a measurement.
{"formula": "C15H14BrNO3", "space_group": "P-1", "property": "relaxed structure and formation energy", "method": {"name": "r²SCAN+rVV10", "program": "dft", "known_error": "On molecular and organic crystals with hydrogen in our tests, none with a Hubbard U, it put 14 formation energies 0.1 eV per atom below their measured enthalpies, and made volumes 5% too small, on average. Its competing phases and elements may have used any of our builds. Put on one zero, their energies agreed within 0.13 meV per atom in nine of ten, but about one magnetic run in fifty ended in another state."}, "notes": ["The hull is built from a list of measured and predicted phases of these elements, in the same method. Most of those were relaxed by a learned potential and then loosely by DFT, which in a few left the potential's cell as it was.", "The formation energy leaves out zero-point energy, which matters with so much hydrogen.", "The cohesive energy is relative to free atoms, and not to free molecules.", "An organic compound can lie far above the hull and still keep, since its bonds change only over high barriers.", "The groups are judged by their atoms' distances, and leave out bonds to metals.", "A label such as C1 counts that element's sites, in the structure's order.", "The formation energy is relative to graphite, H₂ molecules, O₂ molecules, N₂ molecules and solid Br₂.", "Our list of phases has no other structure of this formula, so none was compared.", "In a crystal of molecules, the gap in r²SCAN+rVV10 was typically 35 to 45% narrower than by G₀W₀ in our tests."], "values": {"formation_energy_eV_per_atom": -0.134, "energy_above_hull_meV_per_atom": 293, "cohesive_energy_eV_per_atom": 4.93, "band_gap_eV": 2.87, "gap_is_direct": false, "least_direct_gap_eV": 2.91, "density_g_per_cm3": 1.75, "volume_Å3_per_atom": 9.37, "magnetic_order": "none", "covalent_groups_of_non_metals_per_formula_unit": {"C15H14BrNO3": 1}, "dimensions_of_bonding": 0, "is_polar": false, "nearest_neighbours_Å": {"C–H": 1.08, "C–N": 1.15, "C–O": 1.35, "C–C": 1.37, "C–Br": 1.9}, "neighbours": {"C1": "1 N at 1.15 Å and 1 C at 1.45 Å (N–C–C 179°)", "C2": "2 H at 1.10 Å (107° apart) and 2 C at 1.45 and 1.51 Å (C–C–C 114°)", "C3, C6 and C11": "3 C at 1.37 to 1.51 Å", "C4, C7 and C14": "1 H at 1.08 to 1.09 Å and 2 C at 1.37 to 1.41 Å (C–C–C 120 to 122°)", "C5": "2 C at 1.38 and 1.41 Å (122° apart) and 1 Br at 1.90 Å", "C8, C9 and C15": "3 H at 1.09 to 1.10 Å and 1 O at 1.42 to 1.44 Å", "C10, C12 and C13": "1 O at 1.35 to 1.36 Å and 2 C at 1.37 to 1.44 Å", "H1, H2, H3, H4, H5, H6, H7, H8, H9, H10, H11, H12, H13 and H14": "1 C at 1.08 to 1.10 Å", "O1, O2 and O3": "2 C at 1.35 to 1.44 Å (115 to 117° apart)", "N": "1 C at 1.15 Å", "Br": "1 C at 1.90 Å"}, "lowest_mixture_of_other_formulas": [{"formula": "C", "share_of_atoms": 0.412}, {"formula": "H2O", "space_group": "R-3", "share_of_atoms": 0.265, "formation_energy_eV_per_atom": -1.067, "structure_is_from": "the Materials Project"}, {"formula": "NH4Br", "space_group": "P-43m", "share_of_atoms": 0.176, "formation_energy_eV_per_atom": -0.6, "structure_is_from": "the Materials Project"}, {"formula": "CH4", "space_group": "I-43m", "share_of_atoms": 0.147, "formation_energy_eV_per_atom": -0.258, "structure_is_from": "the Materials Project"}], "energy_above_that_mixture_meV_per_atom": 293}, "structure": {"cell": {"a": 7.815, "b": 8.9, "c": 9.26, "alpha": 89.13, "beta": 83.31, "gamma": 85.05}, "sites": [["C", "2i", 0.0077, 0.2323, 0.1716], ["C", "2i", 0.0683, 0.0738, 0.1671], ["C", "2i", 0.1504, 0.0181, 0.2997], ["C", "2i", 0.163, 0.1098, 0.4149], ["C", "2i", 0.2179, 0.8666, 0.3064], ["C", "2i", 0.2419, 0.0569, 0.5375], ["C", "2i", 0.2518, 0.1579, 0.6518], ["C", "2i", 0.2601, 0.5547, 0.4847], ["C", "2i", 0.2874, 0.3515, 0.8737], ["C", "2i", 0.298, 0.8085, 0.4233], ["C", "2i", 0.3116, 0.9034, 0.5433], ["C", "2i", 0.3311, 0.1084, 0.7707], ["C", "2i", 0.3928, 0.857, 0.67], ["C", "2i", 0.4003, 0.9574, 0.7807], ["C", "2i", 0.4602, 0.3341, 0.1995], ["H", "2i", 0.0419, 0.991, 0.8463], ["H", "2i", 0.1115, 0.227, 0.4129], ["H", "2i", 0.1608, 0.0554, 0.0692], ["H", "2i", 0.1531, 0.5415, 0.4203], ["H", "2i", 0.1484, 0.3638, 0.8689], ["H", "2i", 0.1966, 0.2726, 0.6425], ["H", "2i", 0.2101, 0.5886, 0.5953], ["H", "2i", 0.3159, 0.4064, 0.9711], ["H", "2i", 0.3418, 0.4494, 0.4869], ["H", "2i", 0.3543, 0.4021, 0.7774], ["H", "2i", 0.3528, 0.2668, 0.1856], ["H", "2i", 0.4121, 0.4514, 0.2178], ["H", "2i", 0.4458, 0.6759, 0.8977], ["H", "2i", 0.4615, 0.9241, 0.8765], ["O", "2i", 0.3489, 0.196, 0.8858], ["O", "2i", 0.3695, 0.6635, 0.4166], ["O", "2i", 0.461, 0.7129, 0.6746], ["N", "2i", 0.0391, 0.6411, 0.8264], ["Br", "2i", 0.199, 0.7366, 0.1493]], "relaxed_in": "r²SCAN+rVV10", "before_relaxation": {"source": "a measured one from the Crystallography Open Database", "space_group": "P-1", "cell": {"a": 7.89, "b": 9.099, "c": 9.443, "alpha": 88.98, "beta": 84.07, "gamma": 83.61}, "sites": [["C", "2i", 0.0093, 0.2315, 0.1706], ["C", "2i", 0.0727, 0.073, 0.1658], ["C", "2i", 0.1537, 0.0174, 0.2982], ["C", "2i", 0.1642, 0.1064, 0.4108], ["C", "2i", 0.2215, 0.8679, 0.3064], ["C", "2i", 0.2423, 0.0539, 0.5327], ["C", "2i", 0.2496, 0.1527, 0.6451], ["C", "2i", 0.2593, 0.5638, 0.4852], ["C", "2i", 0.2837, 0.3433, 0.8657], ["C", "2i", 0.2997, 0.8107, 0.4231], ["C", "2i", 0.3122, 0.9028, 0.5399], ["C", "2i", 0.3252, 0.1039, 0.7631], ["C", "2i", 0.392, 0.8578, 0.6668], ["C", "2i", 0.3955, 0.9553, 0.7745], ["C", "2i", 0.4659, 0.3344, 0.201], ["H", "2i", 0.0241, 0.9844, 0.8469], ["H", "2i", 0.1175, 0.2071, 0.4072], ["H", "2i", 0.1583, 0.0548, 0.082], ["H", "2i", 0.1601, 0.5609, 0.4312], ["H", "2i", 0.1611, 0.3569, 0.8533], ["H", "2i", 0.2021, 0.2529, 0.6384], ["H", "2i", 0.2201, 0.5961, 0.5827], ["H", "2i", 0.3036, 0.3943, 0.952], ["H", "2i", 0.3225, 0.4649, 0.4874], ["H", "2i", 0.3485, 0.3843, 0.783], ["H", "2i", 0.3707, 0.2776, 0.1868], ["H", "2i", 0.4236, 0.4397, 0.2091], ["H", "2i", 0.4462, 0.6802, 0.8802], ["H", "2i", 0.446, 0.9226, 0.8582], ["O", "2i", 0.3392, 0.1884, 0.8787], ["O", "2i", 0.3697, 0.6655, 0.4181], ["O", "2i", 0.4617, 0.7147, 0.6715], ["N", "2i", 0.0383, 0.6488, 0.8282], ["Br", "2i", 0.2054, 0.7407, 0.1526]]}}, "measured": ["Measured at 173 K: a = 7.890 Å, b = 9.099 Å, c = 9.443 Å, α = 88.98°, β = 84.07° and γ = 83.61° (Hager et al., Organic letters, 2011; COD 1501972). The relaxed volume is 4.9% smaller. In the measured cell, the relaxed fractional coordinates put every atom but H within 0.14 Å of its measured place, and every H within 0.25 Å. A measured place of H is often rough, above all where it was found with X-rays, which hardly see H and put it too near the atom that it is bonded to. One C atom's nearest N in the measured crystal lies at 1.11 Å, and in the relaxed one those two lie 1.15 Å apart. Either the calculation or the measurement may be at fault, since published coordinates are often much less sure than the cell."], "notes_on_the_results": {"notes": ["DFT reaches this structure both by itself and after a learned potential has taken the relaxation's first steps. No distortion of lower symmetry was looked for, except any that an order of spins or orbitals brings, so the crystal may be unstable against one.", "The strongest bonds, judged by their lengths, form separate C₁₅H₁₄O₃NBr groups, and the shortest contact between those is H–H at 2.34 Å. Between atoms other than H it is C–N at 3.15 Å.", "No moments survive from a start with parallel spins.", "The band gap is indirect, from the zone-boundary point k = (0.5, 0, 0) to the zone-boundary point k = (0.5, 0, 0.5). The least direct gap lies at the zone-boundary point k = (0.5, 0, 0). Here k is in the reciprocal axes of the conventional cell."]}, "run_times": {"relaxation_and_ground_state": ["The learned potential PET-MAD, first guess at the structure, which DFT may not use (68 atoms): 84 s on 4 vCPUs (AMD EPYC).", "r²SCAN+rVV10 single point, 2 runs (68 atoms, 16 k-points, spin-polarised): 15 to 17 s each on 16 vCPUs (AMD EPYC).", "r²SCAN+rVV10 relaxation, 5 runs (68 atoms): from 14 s (16 k-points, 2 steps) to 50 s (16 k-points, 15 steps) on 16 vCPUs (AMD EPYC), summing to 2.2 min.", "r²SCAN+rVV10 single point with band energies, 3 runs (68 atoms, 16 k-points): from 14 s (bands at 15 k-points) to 25 s (bands at 77 k-points) on 16 vCPUs (AMD EPYC), summing to 57 s.", "Together these used 64 vCPU-minutes."]}}